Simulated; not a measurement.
{"formula": "Y2Ni", "space_group": "C2/m", "property": "orbital make-up of the electronic states", "method": {"name": "r²SCAN, with Löwdin's projections of the states", "program": "our DFT code", "known_error": "In our tests on 61 crystals, our DFT code and VASP agreed within 0.05 eV on a centre and 1 point on a share nine times in ten, but another choice of orbitals often changes a share by 10 to 60% of itself, and typically moves a centre by 0.1 eV, or by 0.3 for an early metal's d and 0.7 for a metal's p."}, "notes": ["Our DFT code projects the states on free atoms' orbitals, made orthogonal by Löwdin's method, and our own script averages over energy, so counts and shares are approximate.", "A shell's centre is the mean energy of the middle 80% of its filled states, over all its element's atoms, and its marks are the means around their 10% and 90% points. Its count includes its share of the bonds, so a formally empty shell has one too.", "Energies are from the Fermi level, and states are counted down to −12 eV, or −17 for Y 4d. A shell may have gaps between its marks, so its centre is a mean and needn't be a level. Weight in a distant band can pull a mark far out, and the centre too.", "Densities of states are of both spins, and are converged to about 5%, except beside narrow peaks and in dips. Those at the Fermi level are averaged over about 0.1 eV, so beside a steep edge they take in its tail.", "The rest of the states lies in shells that aren't named, such as most elements' outer s, or in no orbital, as between the atoms. Most metals' empty p shells aren't projected on, so their neighbours' counts and shares take in part of that weight.", "The d shell of Y is wide enough to take in part of the neighbours' states, so its weight in the filled states and at the Fermi level can be too high."], "caution": "The crystal's structure or ground state is in some doubt; see the notes after the results.", "values": {"filled_shells": {"Y 4d": {"electrons_per_atom": 2.1, "centre_eV": -1.52, "lower_mark_eV": -3.0, "upper_mark_eV": -0.2}, "Ni 3d": {"electrons_per_atom": 8.9, "centre_eV": -1.97, "lower_mark_eV": -2.5, "upper_mark_eV": -1.3}}, "states_at_the_fermi_level_per_eV_per_atom": 0.85, "mean_states_per_eV_per_atom_in_ranges_from_the_fermi_level": {"−1.5 to 0 eV": 0.85, "−0.3 to 0 eV": 0.84, "0 to 0.3 eV": 0.82, "0 to 1.5 eV": 1.01}, "shares_at_the_fermi_level_percent": {"Y 4d": 71, "Ni 3d": 11, "the rest": 17}, "states_at_the_fermi_level_per_eV_per_atom_of_its_element": {"Y 4d": 0.91, "Ni 3d": 0.29}}, "structure": {"cell": {"a": 12.469, "b": 3.65, "c": 7.994, "beta": 125.99}, "sites": [["Y", "4i", 0.0872, 0, 0.3921], ["Y", "4i", 0.3331, 0, 0.926], ["Ni", "4i", 0.3782, 0, 0.3152]], "relaxed_in": "r²SCAN", "starting_structure": "a calculated one from the Alexandria database"}, "ground_state": {"method": "r²SCAN", "program": "our DFT code", "energy_above_hull_meV_per_atom": 6, "magnetic_order": "ferromagnetic", "kind_of_order_is_decided_in_this_method": false}, "notes_on_the_results": {"notes": ["Within 1.5 eV of the Fermi level the density of states, per eV and atom and averaged over about 0.1 eV, is highest (1.48) at the lower end of that range. Within 1.5 eV of the Fermi level it is lowest (0.62) at −1.05 eV.", "The remaining notes are on the crystal's structure and ground state.", "Only estimates put some other structures of this formula higher, so one may still be lower. They rest partly on a stored DFT result in our DFT code's r²SCAN, and partly on a structure that a learned potential relaxed, and DFT didn't.", "The magnetic order is undecided, since a rougher run with opposed spins, which are slight within the atomic spheres, ended near or below parallel spins and wasn't followed up. DFT often gives a metal weak moments that the real one lacks, so this one's may not be real."]}, "run_times": {"this_property": ["Our DFT code, r²SCAN single point with density of states (6 atoms, 11×11×11 k-mesh, 20×20×20 k-mesh for the density of states, spin-polarised): 4.3 min on 16 vCPUs (AMD EPYC)."]}}